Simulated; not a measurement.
{"what": "Modifying a surface, as before an etch: added H, on bare Au(100)", "coverage": "8 H atoms in the cell, which is 5.9 per nm², or 1/2 for each (1×1) cell of the unreconstructed face", "series": "The coverage changes, through 1, 4, 8, 12, 16, 24 and 32 in the cell.", "method": "Plane-wave PAW DFT in our DFT code, with a smooth cutoff centred on 570 eV, a Γ-centred 3×3 mesh, a dipole correction, and Gaussian smearing of 0.2 eV, extrapolated to zero. Slabs and gases were relaxed in r²SCAN+rVV10. RPBE and rev-vdW-DF2 are single points on the r²SCAN+rVV10 structures and lattice, and of those only rev-vdW-DF2 has dispersion. The cell keeps the untreated lattice, so a modified layer can be strained. Energies have no zero-point, thermal or spin–orbit terms, and none is a barrier. Each slab's energy had a search for lower electronic states, spin-polarised ones included. Each gas is the lowest of a few shapes, in each functional's own lowest spin, which needn't be the measured ground state.", "starting_surface": "Au₈₀, over 134.5 Å². The slab was cut from the bulk crystal, with 5 atomic layers. The lowest 2 are held at the bulk's places. It lacks any reconstruction that needs a larger cell or another number of atoms, which the real clean face can have.", "search": "Basin hopping with short anneals, on the learned potentials PET-MAD-XS and PET-MAD-S (1.6), which have no spin, tried 20,112 structures, with the added atoms on the surface, in its bonds and beneath it. The lowest structures on like materials and with other added elements were also tried here, first on a learned potential. The surface's own atoms could move, but none was added or lost. A structure didn't count if a molecule had come off (but for a hydride that hydrogen bonds hold), if two like added atoms had bonded, if one lay among the held atoms, or if it stood over 6 Å above the starting top. DFT calculated 16 of them and relaxed 10, with PET-MAD-S choosing the optimiser's steps. DFT ranked them without spin, apart from the few that had a search for lower states. The lowest in this cell needn't be the real surface's form, nor one that it can reach.", "known_errors": "This kind's check against measurements passed for structures, and missed for energies and levels. In r²SCAN+rVV10, 25 bond lengths of adatoms on metals, Si and Ge were off by a mean 1.3% (0.03 Å), and the commonest site was right in all 30 layers, though for I on Ni(100) the lowest structure was a rebuilt one, and not the measured overlayer. It overbound H, O, Cl and I on metals by a mean 12% of the bond to the free atom (0.41 eV in 14 cases, against a mark of 8%), and by 28% in the four with a halogen. On those 14, rev-vdW-DF2 erred by 12% and RPBE by 5%. They take the lowest calculated coverage, which can be below the measured one. In r²SCAN+rVV10, eight changes of a work function, ionisation energy or electron affinity were off by a mean 38% (0.51 eV, against a mark of 25%), and 11 of 12 measured signs were right. The largest error was 87% (2.6 eV), for O on diamond, where the search found a rebuilt layer that the real surface needn't have. Against nine measured enthalpies of reactions among main-group gases, the bare electronic energies were off by a mean 2% (0.16 eV) in r²SCAN+rVV10, 8% in RPBE, 5% in rev-vdW-DF2 and 2% in HSE06. Against four of tungsten's fluorides, which also lack spin–orbit coupling, r²SCAN+rVV10 overbound by a mean 7% (0.9 eV). Removal energies haven't been checked against measurements, and aren't etch rates. They can jump by several eV between coverages, with how well the hole heals. Of about 1,600 whose remaining atoms another calculation also reached, a fifth were over 10% lower with the rest in its lowest known form. RPBE's removal energies can be far below the others'. In one test each on Si, TiN and HfO₂, relaxing the slabs in RPBE at its own volume raised them by 1, 5 and 19% (up to 0.65 eV), which closed under a fifth of that difference. A second search, twice as hard and from another seed, ended over 0.05 eV a cell above or below the first in 3 of 78 plain overlayers, and in 33 of 76 rebuilt layers. Those 33 differed by a median 3% of the mean reaction energy (0.04 eV), and four by over 10%. On the same structures and one k-point, VASP differed from our DFT code by a mean 0.7% in both 173 reaction energies (0.01 eV) and 100 removal energies (0.03 eV).", "lowest_structure_in_r²SCAN+rVV10": "The added atoms lie on the surface, and break none of its back bonds.", "reaction_energies_eV (negative is downhill)": [{"reaction": "1/2 H₂(g) → H(surface)", "mean_from_the_starting_surface": {"r²SCAN+rVV10": -0.01, "RPBE": 0.22, "rev-vdW-DF2": 0.07}, "methods_on_its_sign": "too near zero to tell", "mean_from_4_to_8_in_the_cell": {"r²SCAN+rVV10": 0.0, "RPBE": 0.22, "rev-vdW-DF2": 0.07}}, {"reaction": "H(g) → H(surface)", "mean_from_the_starting_surface": {"r²SCAN+rVV10": -2.35, "RPBE": -2.06, "rev-vdW-DF2": -2.36}, "methods_on_its_sign": "they agree"}], "taking_off_an_atom": {"about": "The energy to take one atom of the surface into the gas, alone or with ligands from within 5 Å. PET-MAD-S ranked up to 12 unlike atoms that have enough within that reach, mostly with only their own and the nearest others, and DFT relaxed what the easiest of those left behind. That had no further search, so each value is an upper bound on its reaction's energy in this cell. A lone atom was taken from a modified site. Bonds and moves are net changes, since a like atom can drop into the hole. Only these products were tried.", "from_this_surface": [{"leaves_as": "Au(g)", "its_unpaired_electrons_in_r²SCAN+rVV10": 1, "energy_eV": {"r²SCAN+rVV10": 4.44, "RPBE": 2.89, "rev-vdW-DF2": 3.96}, "methods_on_the_sign": "they agree", "bonds_cut": {"Au–Au": 8, "Au–H": 1}, "atoms_tried": 1, "largest_move_of_the_rest_Å": 0.53}, {"leaves_as": "AuH(g)", "its_unpaired_electrons_in_r²SCAN+rVV10": 0, "energy_eV": {"r²SCAN+rVV10": 3.17, "RPBE": 1.61, "rev-vdW-DF2": 2.7}, "methods_on_the_sign": "they agree", "bonds_cut": {"Au–Au": 8, "Au–H": 1}, "its_ligands": "It had 1 of its 1 ligand already.", "atoms_tried": 1, "largest_move_of_the_rest_Å": 0.19}], "from_the_starting_surface": [{"leaves_as": "Au(g)", "its_unpaired_electrons_in_r²SCAN+rVV10": 1, "energy_eV": {"r²SCAN+rVV10": 4.23, "RPBE": 2.85, "rev-vdW-DF2": 3.81}, "methods_on_the_sign": "they agree", "bonds_cut": {"Au–Au": 8}, "atoms_tried": 1, "largest_move_of_the_rest_Å": 0.12}]}, "the_modified_layer": {"about": "All in r²SCAN+rVV10, as means over each group. For the surface's own atoms, two numbers are the values before and after the modification. Bonds are judged by distance. A back bond joins two of the starting surface's atoms, other than H and terminal groups, and counts as broken once it's 25% longer or another atom has gone into it. ICOHP (more negative for a stronger covalent bond, and not a bond energy) and the bond order ICOBI come from our DFT code's own, still provisional projection, and compare only between bonds of the same elements. Bader's charges are left out where their basins are in doubt. Löwdin's depend on the projection, and show only trends.", "added_atoms": [{"atoms": "8 H, bonded to 2 Au", "height_over_those_Å": 0.94, "Bader_charge_e": -0.07, "Löwdin_charge_e": -0.25, "H–Au": {"length_Å": 1.764, "ICOHP_eV": -2.04, "ICOBI": 0.28}}], "lowest_and_highest_added_atom_over_the_starting_top_Å": [1.0, 1.0], "mean_distance_to_the_nearest_like_added_atom_Å": {"H": 2.97}, "the_surface's_atoms": [{"atoms": "16 Au, bonded to 1 H of the added atoms", "rise_Å": 0.06, "Bader_charge_e": [-0.05, 0.02], "change_of_Löwdin_charge_e": 0.17, "back_bonds_an_atom": {"before": 8.0, "kept": 8.0}, "kept_back_bonds": {"to": "Au", "length_Å": [2.891, 2.913], "ICOHP_eV": [-0.71, -0.65], "ICOBI": [0.116, 0.099]}}], "broken_back_bonds_in_the_cell": 0}, "levels_eV": {"work_function_before_and_after": {"r²SCAN+rVV10": [5.12, 5.18], "RPBE": [4.85, 4.91], "rev-vdW-DF2": [5.31, 5.32]}, "its_change": {"r²SCAN+rVV10": 0.06, "RPBE": 0.06, "rev-vdW-DF2": 0.01}}, "other_structures": {"others_that_r²SCAN+rVV10_relaxed_to_within_0.01_to_0.2_eV_a_cell": 0, "some_with_other_sites_or_bonds (which needn't be the next lowest)": [{"r²SCAN+rVV10_energy_above_this_one_eV_a_cell": 0.37, "added_atoms": "8 H bonded to 2 Au. Broken bonds of the surface's own: 4."}]}, "structure": {"about": "Relaxed in r²SCAN+rVV10, in Cartesian Å, and without its 48 deepest atoms.", "cell": [[11.597, 0.0, 0.0], [0.0, 11.597, 0.0], [0.0, 0.0, 28.0]], "added": ["H 8.70 1.42 11.18", "H 5.80 7.22 11.18", "H 11.60 7.22 11.18", "H 8.70 4.39 11.18", "H 11.60 10.18 11.18", "H 2.90 1.42 11.18", "H 2.90 4.39 11.18", "H 5.80 10.18 11.18"], "others": ["Au 7.29 7.24 10.24", "Au 10.19 4.36 10.24", "Au 1.41 4.36 10.24", "Au 1.49 7.24 10.24", "Au 4.39 4.36 10.24", "Au 7.29 10.16 10.24", "Au 10.10 10.16 10.24", "Au 10.19 1.44 10.24", "Au 1.49 10.16 10.24", "Au 4.31 10.16 10.24", "Au 4.39 1.44 10.24", "Au 7.21 4.36 10.24", "Au 7.21 1.44 10.24", "Au 1.41 1.44 10.24", "Au 10.11 7.24 10.24", "Au 4.31 7.24 10.24", "Au 2.90 8.70 8.22", "Au 5.80 2.90 8.22", "Au 11.60 2.90 8.22", "Au 8.70 8.70 8.22", "Au 5.80 0.03 8.14", "Au 8.70 5.82 8.14", "Au 2.90 5.82 8.14", "Au 11.60 0.03 8.14", "Au 2.90 11.57 8.14", "Au 5.80 5.78 8.14", "Au 8.70 11.57 8.14", "Au 11.60 5.78 8.14", "Au 2.90 2.90 8.11", "Au 5.80 8.70 8.11", "Au 8.70 2.90 8.11", "Au 11.60 8.70 8.11"]}, "run_times": ["r²SCAN+rVV10 relaxation of the starting surface in our DFT code, with other functionals' single points (80 atoms): 1,830 s on 16 vCPUs (AMD EPYC).", "r²SCAN+rVV10 relaxations of a gas in our DFT code, with other functionals' single points, 4 runs (1 to 2 atoms): 29 to 249 s each on 8 vCPUs (AMD EPYC, AMD EPYC 9755).", "relaxations with the treatment undone, on the learned potential PET-MAD-S (1.6): 20 s on 32 vCPUs (Intel Xeon Platinum 8488C).", "r²SCAN+rVV10 relaxations of the surfaces that products leave behind, in our DFT code, with other functionals' single points, 2 runs (79 to 86 atoms): 999 to 4,985 s each on 32 vCPUs (AMD EPYC, Intel Xeon).", "basin hopping on the learned potentials PET-MAD-XS and PET-MAD-S (1.6), 2 runs (88 atoms): 950 to 1,478 s each on 16 vCPUs (AMD EPYC).", "r²SCAN+rVV10 relaxations of a coverage's candidates in our DFT code, with other functionals' single points (88 atoms): 3,573 s on 32 vCPUs (AMD EPYC).", "relaxations with a learned potential, and not DFT, 2 runs (88 atoms): 1 s each on one shared H100."]}